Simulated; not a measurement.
{"formula": "NaCaTlPb", "space_group": "F-43m", "property": "optical response and colour of a metal", "method": {"name": "r²SCAN", "program": "dft", "known_error": "In our tests on 21 metals, its reflectance near 633 nm missed the measured one by 4 percentage points in the median, but by 19 to 28 in copper, TiN and AuAl₂, and in an earlier test by 38 in VN."}, "notes": ["The spectrum is that of independent particles, without local fields or spin–orbit coupling. The free electrons' damping isn't calculated, but taken as 0.1 eV. The transitions between bands are smeared by 0.1 eV, and their lifetimes, which would smooth peaks and dips, are left out.", "A reflectance is a flat surface's at normal incidence, and the colour is that of its mirror reflection in daylight. They and ε are means over polarisations. The film is free-standing and has that mean ε, and the sunlight is AM1.5G. The sphere is far smaller than the wavelength, and a value for a range is a mean over photon energy."], "caution": "Some of these results are doubtful; see the notes after them.", "structure": {"cell": {"a": 7.682}, "sites": [["Na", "4a", 0, 0, 0], ["Ca", "4b", 0.5, 0.5, 0.5], ["Tl", "4c", 0.25, 0.25, 0.25], ["Pb", "4d", 0.75, 0.75, 0.75]], "relaxed_in": "r²SCAN", "starting_structure": "a calculated one from the Open Quantum Materials Database"}, "values": {"unscreened_plasma_energy_of_free_electrons_eV": null, "lowest_plasmon_eV": null, "interband_onset_eV": null, "reflectance_percent": {"450 nm": 75, "550 nm": 86, "633 nm": 89, "650 nm": 89}, "permittivity_at_633_nm": {"ε1": -18, "ε2": 4.9}, "interband_ε2": {"0.5 eV": 247, "0.75 eV": 229, "1 eV": 67, "1.25 eV": 26, "1.5 eV": 13, "2 eV": 4.6, "3 eV": 2.5, "5 eV": 2.9}, "plasmonic_quality_−ε1/ε2_at_633_nm": 3.6, "colour_CIELAB": {"L*": 94, "a*": -2, "b*": 9, "C*": 9}, "sunlight_absorbed_by_an_opaque_piece_percent": 17, "daylight_through_a_10_nm_film_percent": 50, "absorption_of_a_small_sphere_in_water_um2_per_um3": {"400 to 700 nm": 45, "700 to 1350 nm": 1.4}, "mean_interband_ε2_from_800_to_2500_nm": 112}, "ground_state": {"method": "r²SCAN", "program": "dft", "energy_above_hull_meV_per_atom": 0, "magnetic_order": "none"}, "notes_on_the_results": {"notes": ["In this method it is a semimetal, whose few free carriers depend on how the Fermi level is smeared. Their plasma energy comes out about 0.3 eV, which is too rough to count as a value, and the plasmon gets none either.", "Up to 8 eV, the mean ε₂ of the transitions between bands has local peaks of 287 at 0.6 eV, 7.9 at 3.7 eV and 2.6 at 6.5 eV. It is already over 1 at 0.3 eV, the lowest energy that is looked at, so no onset is given.", "Between 0.5 and 5 eV, a small sphere of it in water absorbs with its most prominent peak at 2.88 eV, where its cross-section for each volume is 141 μm² per μm³ and ε is −3.7 + 2.2i. The sphere's plasmon needs ε₁ near −3.5 and a small ε₂.", "The remaining notes are on the crystal's structure and ground state.", "The ground state's bands, in r²SCAN, touch or overlap only slightly, and that functional can close a real gap.", "Spin–orbit coupling takes the ground state's density of states at the Fermi level from 0.02 to 0.04 per eV per atom."]}, "run_times": {"this_property": ["r²SCAN single point with independent-particle optics (4 atoms, 7×7×7 k-mesh, 60 bands, k·p interpolation between the k-points): 18 s on 4 vCPUs (Intel Xeon)."]}}